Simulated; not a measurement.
{"formula": "Sc2ZrSnC", "space_group": "P4/mmm", "property": "relaxed structure and formation energy", "method": {"name": "r²SCAN", "program": "dft", "known_error": "On alloys and other crystals with few anions or none in our tests, it missed measured formation enthalpies by 0.05 eV per atom and volumes by 1.5% on average. Its competing phases and elements may have used any of our builds. Put on one zero, their energies agreed within 0.13 meV per atom in nine of ten, but about one magnetic run in fifty ended in another state."}, "notes": ["A learned potential took the relaxation's first steps, and DFT finished it. No distortion of lower symmetry was looked for, except any that an order of spins or orbitals brings, so the crystal may be unstable against one.", "The values with spin–orbit coupling rest on a further run, with no atom moved. All the others leave it out.", "The hull is built from a list of measured and predicted phases of these elements, in the same method. Most of those were relaxed by a learned potential and then loosely by DFT, which in a few left the potential's cell as it was.", "In our tests the cohesive energies of 22 transition metals missed by 0.4 eV per atom on average, and a compound carries its elements' errors in proportion.", "The states at the Fermi level are averaged over about 0.1 eV.", "Our list of phases has no other structure of this formula, so none was compared.", "r²SCAN puts grey tin, the reference for Sn, about 0.1 eV per atom too far below white tin, the metal (against the real difference in Mehl et al., arXiv:2010.07168). So a metal's formation energy can be about 0.1 eV too high for each Sn atom, as our fit to measured intermetallics also finds, with a wide scatter. That changes its energy above the hull only where elemental Sn is a competing phase."], "values": {"formation_energy_eV_per_atom": -0.805, "energy_above_hull_meV_per_atom": 57, "cohesive_energy_eV_per_atom": 5.73, "band_gap_eV": 0.0, "states_at_fermi_level_per_eV_per_atom": 0.52, "unenhanced_sommerfeld_coefficient_mJ_per_K2_per_mol_of_atoms": 1.22, "density_g_per_cm3": 5.57, "volume_Å3_per_atom": 18.61, "magnetic_order": "none", "formation_energy_with_spin_orbit_eV_per_atom": -0.805, "band_gap_with_spin_orbit_eV": 0.0, "states_at_fermi_level_with_spin_orbit_per_eV_per_atom": 0.52, "dimensions_of_bonding": 3, "is_polar": false, "nearest_neighbours_Å": {"Sc–C": 2.26, "Zr–C": 2.28, "Zr–Sn": 3.19}, "neighbours": {"Sc": "2 C at 2.26 Å (180° apart), 4 Sc at 3.19 Å, 4 Zr at 3.21 Å and 4 Sn at 3.21 Å", "Zr": "2 C at 2.28 Å (180° apart), 4 Sn at 3.19 Å and 8 Sc at 3.21 Å", "Sn": "4 Zr at 3.19 Å and 8 Sc at 3.21 Å [cuboctahedron]", "C": "4 Sc at 2.26 Å and 2 Zr at 2.28 Å [CSc₄Zr₂ octahedron]"}, "lowest_mixture_of_other_formulas": [{"formula": "Sc3SnC", "space_group": "Pm-3m", "share_of_atoms": 0.667, "formation_energy_eV_per_atom": -0.898, "structure_is_from": "the Materials Project"}, {"formula": "Zr3SnC", "space_group": "Cmcm", "share_of_atoms": 0.333, "formation_energy_eV_per_atom": -0.792, "structure_is_from": "OQMD"}], "energy_above_that_mixture_meV_per_atom": 57}, "structure": {"cell": {"a": 4.516, "c": 4.562}, "sites": [["Sc", "2e", 0, 0.5, 0.5], ["Zr", "1a", 0, 0, 0], ["Sn", "1c", 0.5, 0.5, 0], ["C", "1b", 0, 0, 0.5]], "relaxed_in": "r²SCAN", "before_relaxation": {"source": "a calculated one from the Alexandria database", "space_group": "P4/mmm", "cell": {"a": 4.527, "c": 4.582}, "sites": [["Sc", "2e", 0, 0.5, 0.5], ["Zr", "1a", 0, 0, 0], ["Sn", "1c", 0.5, 0.5, 0], ["C", "1b", 0, 0, 0.5]]}}, "notes_on_the_results": {"notes": ["The formation energy is relative to hcp Sc (ferromagnetic in r²SCAN, unlike the real metal; the moments lower that metal by about 40 meV per Sc atom), ω-Zr (lower in r²SCAN than its usual form), grey Sn and graphite.", "No lower state came from starting with parallel or opposed spins."]}, "run_times": {"relaxation_and_ground_state": ["The learned potential PET-MAD, first guess at the structure, which DFT may not use (5 atoms): 9 s on 4 vCPUs (Intel Xeon).", "r²SCAN single point, 14 runs: from 5 s (5 atoms, 392 k-points, light settings) to 20 s (10 atoms, 160 k-points, spin-polarised, light settings) on 4 vCPUs (AMD EPYC), summing to 2.3 min.", "r²SCAN relaxation (5 atoms, 392 k-points, 4 steps): 11 s on 4 vCPUs (AMD EPYC).", "r²SCAN single point with band energies (5 atoms, 432 k-points, bands at 228 k-points): 10 s on 4 vCPUs (AMD EPYC).", "r²SCAN single point with density of states (5 atoms, 250 k-points, 2,000-point k-mesh for the density of states): 13 s on 4 vCPUs (AMD EPYC).", "r²SCAN+SOC single point with density of states (5 atoms, 250 k-points, 2,000-point k-mesh for the density of states): 12 s on 16 vCPUs (AMD EPYC).", "Together these used 15 vCPU-minutes."]}}